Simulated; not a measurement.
{"formula": "GaRuSbO6", "space_group": "P4_2nm", "property": "dielectric response", "method": {"name": "r²SCAN finite displacements for the vibrations and the Born charges, by forces and Berry phases, and HSE06 perturbation theory for the electronic permittivity, at 0 K, in its magnetic order", "program": "dft", "known_error": "In our tests of this method on magnetic insulators in which HSE06 gave a value, most of them with a U, the electronic permittivity was typically 5% from the measured one (12 crystals, whose mean errors reached 10%), and the static one typically 7% (15, many measured at room temperature, whose mean errors reached 21%), but no tested crystal had a moment on a 4d or 5d metal."}, "notes": ["Perturbation theory here doesn't take r²SCAN with spin, so the electronic permittivity is HSE06's, on the same structure.", "The indices and the reflectance, at normal incidence, hold well below the gap and above the vibrations, and the polarisability is by Clausius and Mossotti's relation. A single permittivity is a mean over directions, and the single index and the reflectance follow from the mean electronic permittivity. The principal indices are listed lowest first, and the birefringence is their spread.", "Tensors have x along a and y in the plane of a and b, and a Born tensor is that of the atom at its site's listed position, with a row for each direction of the field. An element's sites are numbered in the structure's order.", "The listed frequencies are harmonic, at Γ and transverse, with each degenerate set given once. Stability away from Γ wasn't calculated.", "The static permittivity is for a cell that keeps its shape, so it leaves out any part from a piezoelectric strain.", "The values leave out spin–orbit coupling.", "The remaining notes are on the crystal's structure and ground state.", "The magnetic orders were compared without spin–orbit coupling, which is strong on Ru, and can change which is lowest.", "r²SCAN can choose the wrong magnetic order, or give one to a crystal that really has none."], "caution": "Some of these results are doubtful; see the notes after them.", "values": {"static_permittivity": 14.6, "electronic_permittivity": 5.23, "ionic_permittivity": 9.42, "refractive_index": 2.29, "principal_refractive_indices": [2.219, 2.219, 2.419], "birefringence": 0.2, "reflectance_below_the_gap": 0.153, "electronic_polarisability_Å3_per_formula_unit": 13.5, "static_permittivity_tensor": [[15.5, 0, 0], [0, 15.5, 0], [0, 0, 13.0]], "electronic_permittivity_tensor": [[4.92, 0, 0], [0, 4.92, 0], [0, 0, 5.85]], "born_charges_e": [{"site": "Ga", "mean": 3.72, "tensor": [[3.65, -0.42, 0], [-0.42, 3.65, 0], [0, 0, 3.85]]}, {"site": "Ru", "mean": 4.6, "tensor": [[4.47, -1.56, 0], [-1.56, 4.47, 0], [0, 0, 4.86]]}, {"site": "Sb", "mean": 5.35, "tensor": [[5.24, -0.59, 0], [-0.59, 5.24, 0], [0, 0, 5.56]]}, {"site": "O1", "mean": -2.24, "tensor": [[-2.06, -0.75, 0.4], [-0.75, -2.06, 0.4], [0.77, 0.77, -2.6]]}, {"site": "O2", "mean": -2.07, "tensor": [[-1.82, -0.55, -0.47], [-0.55, -1.82, -0.47], [-0.47, -0.47, -2.55]]}, {"site": "O3", "mean": -2.53, "tensor": [[-2.8, -1.59, -0.23], [-1.59, -2.8, -0.23], [-0.16, -0.16, -1.98]]}], "infrared_active_frequencies_cm-1": [124, 153, 226, 245, 286, 291, 297, 313, 322, 324, 461, 482, 521, 543, 560, 561, 601, 632, 650, 654, 738, 763], "permittivity_that_each_adds": [0.0, 0.05, 0.79, 1.72, 0.01, 0.09, 0.01, 0.88, 1.45, 0.24, 0.72, 2.02, 0.13, 0.58, 0.01, 0.05, 0.0, 0.0, 0.01, 0.65, 0.01, 0.01], "other_optical_frequencies_cm-1": [136, 176, 235, 256, 268, 281, 349, 371, 398, 537, 613, 652, 685, 714, 785], "highest_polar_longitudinal_frequency_cm-1": 783}, "structure": {"cell": {"a": 4.57, "c": 9.261}, "sites": [["Ga", "2a", 0, 0, 0], ["Ru", "2a", 0, 0, 0.3334], ["Sb", "2a", 0, 0, 0.6668], ["O", "4c", 0.1922, 0.1922, 0.1643], ["O", "4c", 0.1949, 0.1949, 0.4994], ["O", "4c", 0.1956, 0.1956, 0.8336]], "relaxed_in": "r²SCAN", "starting_structure": "a calculated one from the Alexandria database"}, "ground_state": {"method": "r²SCAN", "program": "dft", "energy_above_hull_meV_per_atom": 9, "magnetic_order": "antiferromagnetic"}, "notes_on_the_results": {"notes": ["Of the 9.42 that the ions add to the mean permittivity, 2.02 comes from the vibration at 482 cm⁻¹ (kinetic energy 72% O and 22% Ru), 1.72 from that at 245 cm⁻¹ (40% Sb, 39% O and 19% Ru) and 1.45 from that at 322 cm⁻¹ (45% O and 37% Ru). The lowest vibration that adds 0.1 or more is at 226 cm⁻¹ (77% Ga and 12% Sb), and adds 0.79. The polar vibrations' mean frequency, weighted by what each adds and taken over inverse squares, is 328 cm⁻¹.", "The lowest optical vibration's kinetic energy is 61% Sb and 24% Ga, and the highest one's 100% O.", "Where the gap without exact exchange is narrow or closed, as it is here, HSE06's electronic permittivity can be far off.", "For comparison, the crystal was relaxed again and calculated wholly in PBEsol, with a U of 3.5 eV on Ru. Its volume there is 0.2% larger. Its gap on the k-mesh is then 1.60 eV. That gives a mean electronic permittivity of 6.29 and a static one of 15.5, with the lowest vibration at 119 cm⁻¹. That relaxation, and any run in PBEsol with phonons or Berry phases, count in this record's times, but not in its values.", "The remaining notes are on the crystal's structure and ground state.", "Without a U, the gap in r²SCAN of a compound with moments on an open d shell can be several times too narrow."]}, "run_times": {"this_property": ["r²SCAN finite-difference Γ-point phonons with their ground state (36 atoms, 75 k-points, spin-polarised): 18 min on 16 vCPUs (Intel Xeon).", "r²SCAN single point with Berry-phase polarisation, 22 runs (36 atoms, 6×6×6 k-mesh, spin-polarised): 54 s to 5.7 min each on 16 vCPUs, summing to 64 min.", "HSE06 single point (36 atoms, 32 k-points, spin-polarised): 3.0 min on 16 vCPUs (Intel Xeon).", "HSE06 DFPT permittivity and Born charges with their ground state (36 atoms, 32 k-points, further k-points of its own for the field's response, spin-polarised): 18 min on 32 vCPUs (Intel Xeon).", "PBEsol+U single point, 2 runs (36 atoms, 32 k-points, spin-polarised): 18 to 22 s each on 4 vCPUs (AMD EPYC).", "PBEsol+U single point (36 atoms, 100 k-points, spin-polarised): 27 s on 16 vCPUs (Intel Xeon).", "PBEsol+U search for the lowest filling of the orbitals (36 atoms, 9 k-points, spin-polarised, light settings): 87 s on 4 vCPUs (AMD EPYC).", "PBEsol+U relaxation (36 atoms, 32 k-points, spin-polarised, 5 steps): 19 s on 16 vCPUs (AMD EPYC).", "PBEsol+U single point with band energies, 2 runs (36 atoms, 100 k-points, spin-polarised): 39 s (bands at 24 k-points) and 45 s (bands at 41 k-points) on 16 vCPUs (AMD EPYC).", "PBEsol+U DFPT Γ-point phonons, permittivity and Born charges with their ground state (36 atoms, 36 k-points, further k-points of its own for the field's response, spin-polarised): 5.7 min on 16 vCPUs (Intel Xeon).", "Together these used 35 vCPU-hours."]}}